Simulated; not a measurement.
{"material": "amorphous HfO₂", "defect": "Nb in place of Hf", "method": "These results are calculated by density functional theory, in the hybrid HSE06 unless a key names another functional. The film is modelled by 6 periodic cells, with no surface, which were chosen from 12 for a low energy and a wide gap. First the learned potential PET-MAD-S 1.6 quenched them from the melt at about 70 K/ps, with springs to keep hot anions from pairing. r²SCAN then aged each by keeping whichever of over 100 local disturbances lowered it, and r²SCAN+rVV10 relaxed it to zero stress. Plain r²SCAN then relaxed its atoms once more. Each site is a random Hf atom of a cell. The film only relaxes about the defect, and isn't melted or annealed with it, so an impurity that was there during growth may be bonded otherwise. Our plane-wave PAW DFT code relaxed each charge at fixed volume and spin, first in r²SCAN (500 eV) from distorted starts and from the neighbouring charges' structures, and then in HSE06 (450 eV) from the best of those, at Γ. Spin–orbit coupling and zero-point motion are left out. Charged cells have Kumagai and Oba's correction, and vertical levels that of Gake et al., both in our own code, with the film's dielectric constants from perturbation theory in r²SCAN, at Γ in one to three of its cells.", "known_error": "In our tests, mostly on vacancies, H and main-group guests in oxides and nitrides, a site's thermodynamic level in HSE06 moved by 0.05 eV in VASP at the same structures (root mean square), by 0.2 in a cell four times as large, and by 0.2 with 60% more starts, which moved a mean of six sites by 0.1. Most hardly moved, and a few by 1 eV or more. Those starts moved HSE06's vertical levels by 0.4 eV, and formation energies in both HSE06 and r²SCAN by 0.2, apart from two sites in Si₃N₄. Where we compared them, HSE06's gaps of such cells lay from about 1.5 eV under measured ones (SiO₂ and AlN) to about 1 over (Nb₂O₅), so whether a level near an edge is in a real film's gap isn't settled.", "check_against_measurements": "In HSE06, eleven vertical levels in amorphous oxides were 0.9 eV from measured absorption, photoemission and detrapping energies (root mean square), which misses our bar of 0.6, though an absorption also has the attraction that these leave out. The error in a change was 1.2 eV, against 2.1 for predicting none. HSE06's thermodynamic levels in two silicate glasses failed against redox potentials in melts: under 80% of pairs were in order, and changes were worse than predicting none. A melt compensates each charge and these cells don't, and the errors follow the defect's charge, by about 1 eV for each unit.", "definitions": "A level is the Fermi level at which two relaxed charges are equal in energy, whatever barrier lies between them. A vertical level keeps the atoms of its first charge, and has no attraction between electron and hole. Each method's edges are its own highest filled and lowest empty levels of the same cell with nothing added. They can be tail states, and they and the film's own traps can lie on the miscoordinated atoms that a fast quench leaves. U is the level at which a charge gains an electron less that at which it loses one. It is given only at sites where every carrier is on or beside the defect, and the spin on the Nb changes in both steps with no bond between anions made or broken, so its mean needn't be the difference of the mean levels. A carrier counts as spread if under about half of it lies in a sphere of 15 atoms' volume. So small a cell can't hold a shallow, hydrogen-like state. A state with no unpaired electron is spin-restricted. Each method has its own state of each charge, which is the lowest that it found, except that one with a spread carrier has to be 0.7 eV lower to count, and one with a carrier trapped elsewhere 0.5 eV. Charges that weren't tried can be lower, as the film itself can trap further carriers. A bond is any contact within 0.45 Å of the covalent radii's sum that no third atom bridges at over 80°. Formation energies have the Fermi level at the method's own valence edge, and exchange atoms with bcc Nb and hcp Hf. They leave out what the glass itself gained, where undoing the defect shows a gain. If the Nb held all the change, its formal valence would be the charge plus 4. An atom's spin or share is that in its Voronoi cell.", "charges_tried": ["+1", "0", "−1"], "site": "3 of 6", "place_angstrom": [8.8, 1.16, 4.87], "bonds_of_the_Hf_that_was_there_in_r2scan": "O at 2.13, O at 2.14, O at 2.14, O at 2.14, O at 2.14, O at 2.20, O at 2.34, O at 2.44 Å", "the_host_cells_atoms_by_number_of_bonds_in_r2scan": {"Hf": {"5": 1, "6": 13, "7": 21, "8": 1}, "O": {"2": 1, "3": 49, "4": 21, "5": 1}}, "structure_before_relaxing_made_from_the_r2scan_host": {"lattice_angstrom": [[10.938, -0.028, -0.03], [-0.025, 11.198, -0.152], [-0.032, -0.155, 10.97]], "positions_angstrom": {"Hf1": [6.68, 6.66, 3.52], "Hf2": [5.98, 1.16, 1.39], "Hf3": [10.53, 9.28, 6.73], "Hf4": [8.79, 0.35, 9.76], "Hf5": [5.12, 8.15, 1.07], "Hf6": [5.06, 5.29, 9.14], "Hf7": [2.03, 9.23, 1.51], "Hf8": [10.78, 1.2, 7.3], "Hf9": [0.88, 11.02, 4.26], "Hf10": [2.1, 4.07, 8.31], "Hf11": [7.64, 8.37, 9.2], "Hf12": [6.44, 10.15, 6.79], "Hf13": [2.28, 2.23, 1.56], "Hf14": [10.41, 8.07, 0.11], "Hf15": [1.04, 5.84, 5.53], "Hf16": [5.57, 2.1, 8.78], "Hf17": [10.15, 6.3, 8.27], "Hf18": [4.31, 5.18, 5.21], "Hf19": [4.87, 4.41, 1.29], "Hf20": [6.79, 6.37, 6.71], "Hf21": [10.22, 4.42, 2.96], "Hf22": [9.7, 7.99, 3.35], "Hf23": [2.2, 5.89, 10.92], "Hf24": [1.15, -0.02, 10.28], "Hf25": [4.48, 10.11, 9.85], "Hf26": [7.17, 3.62, 3.73], "Hf27": [3.73, 8.35, 4.34], "Hf28": [1.99, 2.65, 5.27], "Hf29": [8.14, 5.59, 0.51], "Hf30": [3.17, 10.43, 6.83], "Hf31": [6.45, 10.24, 3.34], "Hf32": [9.12, 10.87, 1.59], "Hf33": [5.0, 1.33, 5.14], "Hf34": [8.44, 3.49, 8.12], "Hf35": [10.64, 3.07, 10.77], "O36": [4.13, 3.11, 4.81], "O37": [10.12, 0.3, 3.44], "O38": [2.72, 10.81, 8.86], "O39": [5.93, 8.7, 10.24], "O40": [3.45, 8.84, 10.97], "O41": [2.77, 8.72, 6.07], "O42": [6.44, 3.84, 8.11], "O43": [6.55, 6.6, 8.76], "O44": [6.88, 2.2, 5.1], "O45": [9.47, 10.98, 6.2], "O46": [2.85, 4.48, 1.15], "O47": [9.28, 4.02, 1.08], "O48": [10.67, 6.25, 3.95], "O49": [9.57, 6.83, 1.56], "O50": [7.49, 10.39, 8.51], "O51": [5.23, 0.78, 10.31], "O52": [7.72, 0.53, 11.42], "O53": [2.3, 9.81, 3.5], "O54": [0.19, 7.32, 6.65], "O55": [2.79, 6.46, 4.64], "O56": [10.61, 10.83, 8.56], "O57": [3.47, 7.97, 2.3], "O58": [5.57, 10.28, 1.34], "O59": [8.95, 9.64, -0.3], "O60": [5.37, 0.91, 7.2], "O61": [8.14, 7.46, 4.57], "O62": [7.1, 8.33, 7.02], "O63": [10.7, 9.17, 4.68], "O64": [1.09, 4.36, 10.06], "O65": [9.1, 3.02, 3.86], "O66": [0.47, 6.8, 9.77], "O67": [8.19, 9.33, 2.62], "O68": [4.89, 10.07, 5.2], "O69": [5.29, 7.09, 5.11], "O70": [1.27, 7.32, 1.15], "O71": [0.41, 4.92, 7.39], "O72": [1.51, 1.97, 10.61], "O73": [8.54, 5.43, 7.22], "O74": [4.37, 6.29, 0.14], "O75": [7.69, 0.67, 2.88], "O76": [10.01, 2.09, 9.04], "O77": [4.01, 3.38, 8.98], "O78": [9.32, 4.5, 9.63], "O79": [0.77, 4.07, 4.46], "O80": [5.13, 5.16, 3.13], "O81": [9.46, 8.28, 8.15], "O82": [4.26, 2.41, 1.27], "O83": [7.54, 1.86, 9.11], "O84": [6.68, 6.8, 1.4], "O85": [0.9, 9.48, -0.3], "O86": [7.26, 10.9, 5.1], "O87": [6.61, 5.03, 5.09], "O88": [9.15, 2.34, 6.62], "O89": [2.61, 4.49, 6.27], "O90": [5.66, 8.41, 3.12], "O91": [1.95, 1.58, 3.46], "O92": [3.05, 0.81, 5.67], "O93": [2.23, 11.33, 0.97], "O94": [5.2, 0.71, 3.31], "O95": [0.23, 1.56, 5.35], "O96": [3.02, 5.78, 8.99], "O97": [1.09, 10.68, 6.47], "O98": [4.92, 5.58, 7.08], "O99": [10.31, 0.84, 0.31], "O100": [0.56, 3.38, 1.78], "O101": [10.72, 9.29, 1.93], "O102": [6.3, 4.62, -0.23], "O103": [8.11, 5.24, 2.87], "O104": [4.79, 9.66, 7.92], "O105": [6.48, 3.09, 1.97], "O106": [8.74, 6.89, 10.13], "O107": [1.59, 2.31, 7.4], "Nb108": [8.8, 1.16, 4.87]}}, "gap_in_hse06_ev": 5.76, "gap_in_r2scan_ev": 4.62, "levels": [{"charges": "+1/0", "above_valence_edge_in_hse06_ev": 3.61, "below_conduction_edge_in_hse06_ev": 2.15, "above_valence_edge_in_r2scan_ev": 2.96}, {"charges": "0/−1", "above_valence_edge_in_hse06_ev": 4.57, "below_conduction_edge_in_hse06_ev": 1.19, "above_valence_edge_in_r2scan_ev": 3.78}], "vertical_levels": [{"from_charge": "+1", "to_charge": "0", "above_valence_edge_in_hse06_ev": 4.54, "below_conduction_edge_in_hse06_ev": 1.22}, {"from_charge": "0", "to_charge": "+1", "above_valence_edge_in_hse06_ev": 2.66, "below_conduction_edge_in_hse06_ev": 3.09}, {"from_charge": "0", "to_charge": "−1", "above_valence_edge_in_hse06_ev": 5.56, "below_conduction_edge_in_hse06_ev": 0.2}, {"from_charge": "−1", "to_charge": "0", "above_valence_edge_in_hse06_ev": 3.56, "below_conduction_edge_in_hse06_ev": 2.2}], "u_by_charge_in_hse06_ev": {"0": 0.96}, "states_in_hse06": [{"charge": "+1", "unpaired_electrons": 0, "lowest_of_the_charges_tried_at_fermi_levels": "below 3.61 eV", "formation_energy_in_r2scan_ev": 0.71, "correction_included_in_hse06_ev": 0.0, "bonds_of_the_added_Nb": "O at 2.00, O at 2.02, O at 2.04, O at 2.05, O at 2.09, O at 2.10, O at 2.29, O at 2.48 Å", "unpaired_electrons_tried_in_either_method": [0], "starts": {"HSE06": 1, "r²SCAN": 6}, "largest_force_ev_per_angstrom": 0.022, "relaxed_positions_of_atoms_that_moved_over_0.15_angstrom": {"O37": [10.02, 0.3, 3.56]}}, {"charge": "0", "unpaired_electrons": 1, "carriers": "on or beside the defect", "lowest_of_the_charges_tried_at_fermi_levels": "above 3.61 eV and below 4.57 eV", "formation_energy_in_r2scan_ev": 3.67, "bonds_of_the_added_Nb": "O at 2.12, O at 2.12, O at 2.12, O at 2.12, O at 2.13, O at 2.15, O at 2.28, O at 2.46 Å", "atoms_with_most_spin": [{"atom": "Nb108", "spin": 0.77}], "unpaired_electrons_tried_in_either_method": [1], "starts": {"HSE06": 1, "r²SCAN": 8}, "largest_force_ev_per_angstrom": 0.045}, {"charge": "−1", "unpaired_electrons": 2, "carriers": "on or beside the defect", "lowest_of_the_charges_tried_at_fermi_levels": "above 4.57 eV", "formation_energy_in_r2scan_ev": 7.45, "correction_included_in_hse06_ev": 0.18, "bonds_of_the_added_Nb": "O at 2.13, O at 2.16, O at 2.18, O at 2.19, O at 2.21, O at 2.27, O at 2.31 Å", "atoms_with_most_spin": [{"atom": "Nb108", "spin": 1.48}], "other_minima": [{"uncorrected_energy_over_this_in_hse06_ev": 0.05, "unpaired_electrons": 2}], "unpaired_electrons_tried_in_either_method": [0, 2], "starts": {"HSE06": 2, "r²SCAN": 10}, "largest_force_ev_per_angstrom": 0.026, "relaxed_positions_of_atoms_that_moved_over_0.15_angstrom": {"O68": [4.76, 10.06, 5.28], "O86": [7.02, 10.96, 5.1], "Nb108": [8.62, 1.14, 4.86]}}]}